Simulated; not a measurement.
{"formula": "Y2Si2O7", "space_group": "P2_1/c", "property": "point defect", "of": {"defect": "Al on Si's site"}, "method": {"name": "r²SCAN supercell at one k-point, searched from several starting structures in PBEsol, corrected for its size, and set against HSE06's band edges", "program": "VASP 6.6.1, with our DFT code for the band edges and the permittivity, and pydefect 0.10.1 for the correction", "known_error": "Twenty-four acceptors' levels were 0.26 eV from measured ones on average, and mostly too deep; formation energies were 0.5 eV off for Schottky and Frenkel pairs, nearly all in halides, and a like calculation of neutral oxygen vacancies was 0.8 eV off."}, "notes": ["Charges from +1 to −1 were calculated, in a supercell of 88 atoms whose images lie 10.4 Å apart. There, at one mean-value k-point, away from Γ, VASP relaxed seven defect structures with PBEsol, and then, with r²SCAN, the best at each charge that the defect held. A relaxation stops, often at its first step in the second functional, once it is predicted to gain under 4 meV more in the first or 8 meV in the second, and that gain is counted. One that runs out of steps may have up to 50 meV left. The size correction (after Kumagai and Oba) uses a static permittivity of 8.5 to 10.3 by axis.", "Each charge's spin was chosen in PBEsol, at a k-point that splits degenerate levels, so a higher one may be the true one. Only the nearest neighbours are listed, so longer bonds may be left out. HSE06 often makes so wide a gap too narrow, by a few tenths of an eV or, in the widest, by over 2 eV, so levels may lie further from one edge or both than is given, and one just inside the true gap may be missed. The edges' error also passes into the formation energies of charged states, and of those with a shallow or localised carrier.", "The remaining notes are on the crystal's structure and ground state.", "The gap in r²SCAN is typically 20 to 30% too narrow, by our tests."], "caution": "Some of these results are doubtful; see the notes after them.", "values": {"host_band_gap_eV": 6.73, "stable_charges": [0, -1], "further_charges_may_be_stable": true, "transition_levels": [{"charges": "0/-1", "above_valence_band_eV": 1.17, "below_conduction_band_eV": 5.56}], "formation_energy_with_fermi_level_at_valence_band_top_eV": {"0": 2.35, "-1": 3.52}, "formation_energy_with_fermi_level_in_mid_gap_eV": 0.15, "growth_for_these_energies": {"favours_the_defect": "most", "chemical_potentials_from_elements_at_0_K_eV": {"Al": -6.68, "Si": -7.11}, "in_equilibrium_with": ["O₂ gas at 1000 K and 1 bar", "solid Y₂SiO₅ from the Materials Project", "solid Y₃Al₅O₁₂ from the Materials Project"]}, "unpaired_electrons": {"0": 1, "-1": 0}, "capture_of_a_carrier": {"charge_before": 0, "captures": "electron", "zero_phonon_line_eV": 5.56, "relaxation_energy_eV": 1.08, "mean_phonon_energy_meV": 62, "huang_rhys_factor": 17.5, "classical_barrier_to_nonradiative_capture_eV": 4.66, "emission_peak_if_radiative_eV": 4.48, "emission_width_at_300_K_eV": 0.67}}, "structure": {"cell": {"a": 4.701, "b": 10.852, "c": 5.595, "beta": 96.09}, "sites": [["Y", "4e", 0.388, 0.1507, 0.5927], ["Si", "4e", 0.1405, 0.6118, 0.3566], ["O", "2a", 0, 0, 0], ["O", "4e", 0.1178, 0.2019, 0.2512], ["O", "4e", 0.2946, 0.5513, 0.135], ["O", "4e", 0.3771, 0.6823, 0.5399]], "relaxed_in": "r²SCAN", "starting_structure": "a calculated one from the Materials Project"}, "ground_state": {"method": "r²SCAN", "program": "our DFT code", "energy_above_hull_meV_per_atom": 0, "magnetic_order": "none"}, "notes_on_the_results": {"notes": ["Aligned by the mean electrostatic potential, HSE06's valence-band top lies 0.81 eV below r²SCAN's, and its conduction-band bottom 0.30 eV above r²SCAN's, whose gap is 5.61 eV with the supercell's settings. Unless it is said below, a deep level stays put while those edges move, so its depth changes by that edge's shift.", "It isn't clear whether one of its orbitals shifts with a band edge from r²SCAN to HSE06, which leaves its donor level (between 6.10 and 6.73 eV below the conduction-band bottom) unsettled.", "At a charge of −1, it has 4 O at 1.73 to 1.76 Å, where Si had 4 O at 1.63 Å. At a charge of 0, with one unpaired electron and 58% of the atoms' spin on one O, it has 4 O at 1.72 to 1.78 Å, where Si had 4 O at 1.63 Å. At a charge of +1, with two unpaired electrons and 38% of the atoms' spin on two O, it has 4 O at 1.72 to 1.75 Å, where Si had 4 O at 1.63 Å.", "At a charge of 0 the defect can capture an electron from the conduction-band bottom, which frees 5.56 eV. The atoms then move, by 2.4 amu^½ Å in mass-weighted distance, and give 1.08 eV to phonons, so the emission peaks at 4.48 eV. Of that relaxation, 0.39 eV is the correction for the cell's size, mostly for the ions' polarisation beyond it. The motion and its forces are only those within the cell. By the forces that set off that motion, the phonons' mean energy is 62 meV, and so the Huang–Rhys factor is 17. That makes the band 0.61 eV wide at half its height in the cold, and 0.67 eV at 300 K. The two states' parabolas cross 4.7 eV up, which is the classical barrier to capture without light. Any error in HSE06's gap passes into these energies. Stiff modes rule the phonons' mean energy, so the Huang–Rhys factor is a lower bound. In our tests in GaN, this method's emission peaks were 0.15 to 0.9 eV too low.", "At a charge of +1, but for the move of the valence-band top to HSE06's, holes are bound hardly more deeply than in the perfect crystal, if at all, and may lie on the host. So that charge isn't counted. Whether a charge more positive than 0 is stable isn't known, since that turns on an energy that this method can't give.", "These numbers aren't settled, and are only for information. With the Fermi level at the valence-band top, the formation energy came out at 1.72 eV at a charge of +1. Counted from the valence-band top, the runs put the level (+1/0) at 0.63 eV.", "O₂ is taken as no richer than at 1000 K and 1 bar, and all else is at 0 K. With the Fermi level less than 3.21 eV below the conduction-band bottom its energy is below zero, so it would form until it had pushed the Fermi level back.", "Another form of this crystal is 1 meV per atom lower, so this one may be unstable to a distortion that this supercell can't hold."]}, "run_times": {"this_property": ["Our DFT code, r²SCAN single point (22 atoms, 40 k-points): 12 s on 4 vCPUs (Intel Xeon 6975P-C).", "Our DFT code, HSE06 single point with band energies (22 atoms, 20 k-points, bands at 3 k-points): 71 s on 16 vCPUs (AMD EPYC).", "Our DFT code, r²SCAN single point with band energies (22 atoms, 72 k-points, bands at 4 k-points): 15 s on 4 vCPUs (AMD EPYC).", "Our DFT code, r²SCAN DFPT Γ-point phonons, permittivity and Born charges with their ground state (22 atoms, 40 k-points, further k-points of its own for the field's response): 2.4 min on 4 vCPUs (Intel Xeon 6975P-C).", "pydefect, finite-size charge corrections, 9 runs: 2 to 4 s each on 4 vCPUs (AMD EPYC), summing to 24 s.", "Its runs, timed or not, include those on the perfect crystal, and any on an element, but not those behind its hull of competing phases."]}}